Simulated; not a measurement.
{"formula": "Sr2MgBiP", "space_group": "Cmc2_1", "property": "large polarons", "method": {"name": "r²SCAN+rVV10, by Fröhlich's model and Feynman's solution of it, from the band masses, the Born charges and the vibrations at Γ, with the response to a field in r²SCAN", "program": "dft", "known_error": "In our tests on six simple semiconductors and halides, the electrons' coupling lay within 20% of the value that follows from measurements in five (listed by Devreese, arXiv:cond-mat/0004497) and was half of it in CuCl (whose measured phonon we took from memory), and holes, edges of d or f bands and compounds of Pb, Bi or Po weren't tested."}, "notes": ["Spin–orbit coupling is left out. Where the edge is made of the p, d or f levels of Bi, it can change a mass severalfold, and the other values change with the mass.", "Masses are in electron masses, at the polar phonons' energy from each band edge, and α is the Fröhlich coupling. The model leaves out short-range forces, which can trap a carrier whatever its α.", "Here k is in the reciprocal vectors of the cell that is given.", "The remaining notes are on the crystal's structure and ground state.", "Without spin–orbit coupling, the gap in r²SCAN+rVV10 of a compound of Pb, Bi or Po can be far wider than the real one, as it is in PbTe and Bi₂Te₃.", "With spin–orbit coupling a gap in r²SCAN+rVV10 is usually too narrow, so it needn't be nearer the real one than the gap without."], "caution": "Some of these results are doubtful; see the notes after them.", "structure": {"cell": {"a": 4.61, "b": 17.952, "c": 7.298}, "sites": [["Sr", "4a", 0, 0.0231, 0], ["Sr", "4a", 0, 0.1891, 0.2818], ["Mg", "4a", 0, 0.4083, 0.1444], ["Bi", "4a", 0, 0.1749, 0.7551], ["P", "4a", 0, 0.4454, 0.7905]], "relaxed_in": "r²SCAN+rVV10", "starting_structure": "a calculated one from the Open Quantum Materials Database"}, "values": {"electron_frohlich_coupling": 0.904, "electron_polaron_binding_meV": 22, "electron_polaron_mass_m_e": 0.42, "hole_frohlich_coupling": 0.839, "hole_polaron_binding_meV": 20, "hole_polaron_mass_m_e": 0.34, "mean_longitudinal_polar_phonon_meV": 24}, "ground_state": {"method": "r²SCAN+rVV10", "program": "dft", "energy_above_hull_meV_per_atom": 68, "magnetic_order": "none"}, "notes_on_the_results": {"notes": ["ε∞ is 8.52 and ε₀ is 16.6, and 1/ε∞ − 1/ε₀, as a mean over directions, is 0.0571. The longitudinal polar modes that screen most lie between 13 and 36 meV.", "Electrons, at the zone-boundary point k = (0, 1, 0): the conductivity mass is 0.34, and α uses ⟨√m⟩² = 0.41. Summed over the polar modes, α is 0.90, and with a mean phonon of 24 meV the length √(ħ/2mω) is 19.6 Å. The polaron is bound by 21.9 meV, and its mass is 0.42. With the band's anisotropy, the coupling is taken to add to the polaron's mass as α = 1.09 would in a round band. By direction and band, the masses run from about 0.16 to 0.84 or more, so one mass stands for them only roughly.", "Holes, at Γ: the conductivity mass is 0.28, and α uses ⟨√m⟩² = 0.35. Summed over the polar modes, α is 0.84, and with a mean phonon of 24 meV the length √(ħ/2mω) is 21.3 Å. The polaron is bound by 20.2 meV, and its mass is 0.34. With the band's anisotropy, the coupling is taken to add to the polaron's mass as α = 1.11 would in a round band. By direction and band, the masses run from about 0.11 to 0.96 or more, so one mass stands for them only roughly.", "With so narrow a calculated gap, ε∞ and a light band's mass can be far off, and the polarons' values with them."]}, "run_times": {"this_property": ["r²SCAN+rVV10 finite-difference Γ-point phonons with their ground state (10 atoms, 120 k-points): 10 min on 16 vCPUs (AMD EPYC).", "r²SCAN DFPT permittivity and Born charges with their ground state (10 atoms, 120 k-points, 1,152-point k-mesh for the field's response in a reduced basis): 8.1 min on 16 vCPUs (AMD EPYC).", "r²SCAN+rVV10 single point with band energies, 2 runs (10 atoms, 36 k-points, bands at 56 k-points): 13 to 15 s each on 16 vCPUs (Intel Xeon).", "Together these used 5.0 vCPU-hours."]}}